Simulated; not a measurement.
{"formula": "VCrMn2", "space_group": "P4/mmm", "property": "Bader charges", "method": {"name": "r²SCAN, with Bader's analysis of the density", "program": "our DFT code", "known_error": "In our tests on over 100 crystals, our DFT code's and VASP's mean charges of an element differed by 0.01 e in the median, and by about 0.3 e at most, in perchlorates, where our DFT code's match a calculation with all the electrons."}, "notes": ["A Bader charge is not an oxidation state: in a salt it's usually smaller, and in an alloy it also counts how the atoms share the space.", "Our own script averages the atoms' charges, and gives any maximum of the density on a bond between two like atoms of a non-metal or metalloid to those atoms.", "Electrons between the atoms, as in an electride, count as an atom's unless the density has a maximum there.", "The remaining notes are on the crystal's structure and ground state.", "r²SCAN can give a metal moments that are too large, or that the real one lacks, and can choose the wrong order.", "r²SCAN's large moments on Mn made several metals' volumes over 5% too large in our tests."], "structure": {"cell": {"a": 3.024, "c": 6.053}, "sites": [["V", "1a", 0, 0, 0], ["Cr", "1b", 0, 0, 0.5], ["Mn", "2h", 0.5, 0.5, 0.2449]], "relaxed_in": "r²SCAN", "starting_structure": "a calculated one from the Alexandria database"}, "values": {"mean_charges_e": {"V": 0.54, "Cr": 0.17, "Mn": -0.35}, "mean_basin_volumes_Å3": {"V": 12.0, "Cr": 13.7, "Mn": 14.8}}, "ground_state": {"method": "r²SCAN", "program": "our DFT code", "energy_above_hull_meV_per_atom": 0, "magnetic_order": "ferrimagnetic"}, "run_times": {"this_property": ["Our DFT code, r²SCAN single point with Bader charges (4 atoms, 3,872 k-points, spin-polarised): 1.9 min on 4 vCPUs (Intel Xeon)."]}}